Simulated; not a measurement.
{"formula": "BaPt4Ge12", "space_group": "Im-3", "property": "barrier to an atom's migration", "of": {"atom": "Ge", "mechanism": "interstitial", "path": "the easiest"}, "method": {"name": "r²SCAN in a supercell, on paths from nudged elastic bands in the learned potential PET-MAD", "program": "The DFT code, with UPET 0.3.1 and ASE 3.30 for the paths", "known_error": ""}, "notes": ["The barrier is the least energy, above the lowest form of one isolated interstitial, at which the hops that were found join into an endless path. The energy to make the interstitial, its binding to other defects, and zero-point motion are left out.", "The supercell has 68 atoms and repeats every 12.3 Å, with the crystal's lattice held. The interstitial is neutral, since the crystal is a metal.", "The potential's own figures, the hops' lengths and the size corrections come from structures that the learned potential PET-MAD relaxed and DFT didn't. The potential was trained on r²SCAN.", "Each energy has its own size correction, for the strain between the defect and its periodic copies, which the potential finds in a cell of 272 atoms.", "The search follows a limited number of forms and hops, and can miss a lower path.", "Fixed settings of the search for hops, unless a run says otherwise: BFGS relaxes the defect's forms to 0.015 eV/Å or for 150 steps, whichever comes first. Each hop is first relaxed halfway along, in up to 5 of the roomiest ways past the atoms in between. Only hops that may bear on a barrier, and a few more, get a band, by one of those ways. Another way gets one only if its middle lies below that band's top, so a lower way can be missed. A band starts with 5 to 9 images between its ends, and has springs of 1 eV/Å² and the improved tangent. FIRE moves it to 0.3 eV/Å or for 25 steps, and then, with its top image climbing and looser limits for the others, to 0.04 eV/Å or for 80 steps. A band that passes a resting place is split there. A top image that hasn't settled is then moved on its own, by BFGS. A hop is given up if its ends relax to other places, if over 0.12 eV/Å is left on its top image, or if an atom jumps over 2.2 Å between images. In a larger cell BFGS relaxes each form and saddle to 0.01 eV/Å or for 110 steps, with a saddle kept from moving along its unstable mode, or along its band if none is found. It counts as lost there if its fastest atom's distance to one of its 4 nearest neighbours changes by over 0.3 Å. Any band still running 120 minutes into the search is stopped, and so is any relaxation at 180 minutes.", "Fixed settings of the denser bands in PET-MAD: up to 12 hops that still have no saddle, and may decide the easiest path or the barrier that was asked for, get such bands from two starts, and keep the lower. Those have 7 to 35 images between their ends, whatever number the run has set, and springs of 5 eV/Å². FIRE moves them whole for up to 250 steps, and only then do their top images climb, by BFGS. They are given up 220 minutes into the search, and in this potential the search's other two limits on time are 180 minutes longer than usual.", "Fixed settings of DFT's correction of a hop: it takes up to 10 quasi-Newton steps, which start from the potential's force constants and move no atom over 0.2 Å. They end once the next is predicted to change the energy by under 0.02 eV, or 0.06 after the last that is allowed, and that change is added. A saddle whose first forces reach 0.15 eV/Å (rms) is also tested by a step off it, if any step is left.", "The values leave out spin–orbit coupling."], "structure": {"cell": {"a": 8.717}, "sites": [["Ba", "2a", 0, 0, 0], ["Pt", "8c", 0.25, 0.25, 0.25], ["Ge", "24g", 0, 0.1518, 0.3566]], "relaxed_in": "r²SCAN", "starting_structure": "a calculated one from the Materials Project"}, "values": {"barrier_eV": 0.52, "path_crosses_the_crystal": "in all three directions", "hops_calculated_in_DFT": [{"between": "two like interstitial sites", "atoms_move_by_Å": [2.32, 2.08], "saddle_above_the_lowest_form_eV": 0.5}, {"between": "two like interstitial sites", "length_Å": 2.54, "direction": "along ⟨100⟩", "saddle_above_the_lowest_form_eV": 0.52}, {"between": "two like interstitial sites", "atoms_move_by_Å": [2.29, 2.08], "saddle_above_the_lowest_form_eV": 0.61}, {"between": "two like interstitial sites", "length_Å": 3.05, "saddle_above_the_lowest_form_eV": 0.66}], "neighbours_of_the_moving_atom": {"at_the_limiting_saddle": "6 Ge at 2.51 to 2.63 Å and 4 Pt at 3.23 Å", "nearest_other_atom_there": "Ge at 3.65 Å", "nearest_Ge_there_had_they_not_moved": "2.18 to 2.22 Å"}, "size_correction_in_the_barrier_eV": -0.01, "by_the_learned_potential_alone": {"barrier_eV": 0.61, "energies_along_the_limiting_hop_without_size_correction_eV": [0.01, 0.14, 0.35, 0.61, 0.35, 0.15, 0.02], "limiting_hop_bows_by_Å": 0.5}}, "ground_state": {"method": "r²SCAN", "program": "dft", "energy_above_hull_meV_per_atom": 11, "magnetic_order": "none"}, "notes_on_the_results": {"notes": ["As the potential relaxes it, without DFT, the interstitial is at (0.15, 0.32, 0.50), with 2 Pt at 2.50 Å and 5 Ge at 2.54 to 2.62 Å.", "On the potential's interstitial and saddle, r²SCAN found forces of 0.11 eV/Å (rms). Relaxing them in r²SCAN moved atoms by up to 0.07 Å. That took 1 step for the interstitial and 1 step for the saddle.", "Of 12 candidate hops, the potential has a finished band for 8. The search dropped 1 of the 12 beforehand, for lying over about 5 eV halfway or for sliding to another resting place. With no correction for the cell's size, it has the limiting hop's top at 0.61 eV. The lowest hop that this calculation left to the potential is one in which 2 atoms move together, by 2.08 and 2.08 Å, with its top at 0.78 eV. Those with no finished band include one of 4.09 Å, whose roughly relaxed middle lies at 1.23 eV.", "In the supercell the potential has 0.61 eV for the saddle that limits its own easiest path, and on the same structures, with no atom moved, a second potential, PET-OMat, has 0.58 eV."]}, "run_times": {"this_property": ["The learned potential PET-MAD, relaxations and nudged elastic bands for an interstitial's hops, then single points of the smaller cell in PET-OMat (69 atoms, at least 8 paths, minima and saddles relaxed again with 273 atoms): 23 min on 16 vCPUs (AMD EPYC).", "The learned potential PET-MAD, finite-difference Hessian to precondition DFT's steps, 5 runs (69 atoms): 35 to 41 s each on 4 vCPUs (Intel Xeon), summing to 3.2 min.", "r²SCAN single point, 10 runs (69 atoms, 4×4×4 k-mesh): 1.7 to 4.9 min each on 16 vCPUs (AMD EPYC), summing to 34 min.", "Together these used 15 vCPU-hours."]}}